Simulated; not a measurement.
{"formula": "V2CrIrN", "space_group": "P4/mmm", "property": "plasma frequency and Fermi velocity", "method": {"name": "r²SCAN", "program": "The DFT code and BoltzTraP2 26.3.1", "known_error": "In our tests on 28 metals, its plasma frequencies missed the measured ones by 13% in the median and were mostly too high, most of all in the magnets Fe and FeSn, at 1.7 and 2.6 times the measured."}, "notes": ["BoltzTraP2 interpolated the bands from 2657 irreducible k-points. The sums over the Fermi surface are at 300 K, without spin–orbit coupling, averaged over magnetic domains. The plasma frequency is Drude's, unscreened. All electrons are taken to have one mean free path λ, which isn't calculated. Correlations that make electrons heavier are left out.", "These are the figures of the magnetic order that is given, and can change much with that order.", "The remaining notes are on the crystal's structure and ground state.", "r²SCAN can give a metal moments that are too large, or that the real one lacks, and can choose the wrong order.", "r²SCAN puts the magnetic metals Cr, Fe and Co too low in energy beside many of their compounds, so this crystal's energy above the hull may be too high."], "caution": "The crystal's structure or ground state is in some doubt; see the notes after the results.", "structure": {"cell": {"a": 3.903, "c": 3.861}, "sites": [["V", "2e", 0, 0.5, 0.5], ["Cr", "1a", 0, 0, 0], ["Ir", "1c", 0.5, 0.5, 0], ["N", "1b", 0, 0, 0.5]], "relaxed_in": "r²SCAN", "starting_structure": "a calculated one from the Alexandria database"}, "values": {"plasma_frequency_eV": 2.81, "rms_fermi_velocity_1e5_m_per_s": 2.43, "resistivity_times_mean_free_path_1e-16_ohm_m2": 17.2, "lowest_plasma_frequency_eV": 2.54, "highest_plasma_frequency_eV": 3.3, "resistivity_times_mean_free_path_along_best_axis_1e-16_ohm_m2": 13.2, "resistivity_times_mean_free_path_along_worst_axis_1e-16_ohm_m2": 20.3, "spin_polarisation_of_current_percent": 5}, "ground_state": {"method": "r²SCAN", "program": "dft", "energy_above_hull_meV_per_atom": 102, "magnetic_order": "ferrimagnetic", "kind_of_order_is_decided_in_this_method": false}, "notes_on_the_results": {"notes": ["The plasma frequency is 2.54 eV in the ab plane and 3.30 along c, with a root mean square of 2.81.", "The resistivity times λ is 20.3 × 10⁻¹⁶ Ω m² in the ab plane and 13.2 along c, with a harmonic mean of 17.2.", "The mean plasma frequency is 2.04 eV for the majority spin and 1.94 eV for the minority spin, which add in squares. In these sums the two spins have 0.29 and 0.32 states per eV and atom, with root-mean-square velocities of 2.55 and 2.31 × 10⁵ m/s. With one relaxation time, the current's spin polarisation is 5%, in favour of the majority spin.", "The remaining notes are on the crystal's structure and ground state.", "The magnetic order is undecided, since the lowest states are too close to rank with confidence.", "In its magnetic order, a distortion shifts atoms by up to 0.09 Å, which is averaged out in the structure that is given."]}, "run_times": {"this_property": ["r²SCAN single point with band energies, 17 runs (20 atoms, 512 k-points, spin-polarised): from 47 s (bands at 152 k-points) to 4.2 min (bands at 380 k-points) on 16 vCPUs, summing to 33 min.", "BoltzTraP2, band interpolation and Boltzmann transport, 5 runs (20 atoms): from 7 s (26 bands, 62 irreducible k-points) to 58 s (27 bands, 2,657 irreducible k-points) on 4 vCPUs (AMD EPYC), summing to 91 s.", "Together these used 8.9 vCPU-hours."]}}